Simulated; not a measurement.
{"formula": "Fe4ZnGa11", "space_group": "P2/m", "property": "magnetic ordering temperature, exchange couplings and magnons", "method": {"name": "r²SCAN linear response, with a classical Monte Carlo", "program": "The DFT code and UppASD 6.0.2"}, "notes": ["These values belong to the calculated collinear order, which may well not be the real one, and another order would have others.", "The spins are turned slightly, with all the electrons free to relax, and the energy is mapped on E = −Σ J e·e over pairs of unit vectors, so a positive J favours parallel spins.", "The model leaves out anisotropy, which can hold a collinear order against a small gain.", "The Curie–Weiss temperature is much rougher than an ordering temperature, and can have the wrong sign where couplings compete.", "A coupling's neighbours are the number of such pairs that an atom of its first site has, on average.", "An element's sites are numbered as they come in the structure.", "The remaining notes are on the crystal's structure and ground state.", "r²SCAN puts the magnetic metals Cr, Fe and Co too low in energy beside many of their compounds, so one that has been made can seem unstable, most of all where that element is among its competing phases.", "r²SCAN can choose the wrong magnetic order, or give one to a crystal that really has none."], "caution": "Some of these results are doubtful; see the notes after them.", "values": {"neel_temperature_K": null, "mean_field_temperature_K": null, "curie_weiss_temperature_K": -626, "model_keeps_the_order": false, "magnon_bandwidth_meV": null, "mean_spins_with_what_they_induce_μB": {"Fe1": 0.77, "Fe2": 0.88}, "chief_couplings": [{"pair": "Fe1–Fe1", "distance_Å": 2.57, "neighbours": 1, "spins": "parallel", "J_meV": 18.1}, {"pair": "Fe2–Fe2", "distance_Å": 2.76, "neighbours": 1, "spins": "opposed", "J_meV": -52.0}, {"pair": "Fe1–Fe2", "distance_Å": 4.62, "neighbours": 2, "spins": "opposed", "J_meV": -9.5}, {"pair": "Fe1–Fe2", "distance_Å": 4.64, "neighbours": 2, "spins": "opposed", "J_meV": -13.4}, {"pair": "Fe1–Fe2", "distance_Å": 4.66, "neighbours": 2, "spins": "opposed", "J_meV": -9.1}, {"pair": "Fe1–Fe2", "distance_Å": 4.69, "neighbours": 2, "spins": "parallel", "J_meV": -11.6}]}, "structure": {"cell": {"a": 6.184, "b": 6.482, "c": 6.251, "beta": 91.29}, "sites": [["Fe", "2m", 0.1523, 0, 0.6431], ["Fe", "2n", 0.3453, 0.5, 0.1558], ["Zn", "1a", 0, 0, 0], ["Ga", "1b", 0, 0.5, 0], ["Ga", "1g", 0.5, 0, 0.5], ["Ga", "1h", 0.5, 0.5, 0.5], ["Ga", "4o", 0.1517, 0.2411, 0.337], ["Ga", "4o", 0.3399, 0.2626, 0.8433]], "relaxed_in": "r²SCAN", "starting_structure": "a guess, made by putting other elements into another crystal's structure, and relaxing or resizing it with learned potentials"}, "ground_state": {"method": "r²SCAN", "program": "dft", "energy_above_hull_meV_per_atom": 22, "magnetic_order": "antiferromagnetic", "kind_of_order_is_decided_in_this_method": false}, "notes_on_the_results": {"notes": ["In this calculation it is an insulator, with a gap of 0.24 eV. That is judged on a k-mesh, between whose points so narrow a gap may close. The spins of Fe2 are given the atoms' own moments, by Hirshfeld's partitioning, since the DFT code's figure for the moment that turns with each is much smaller, or of the other sign. The magnons depend on that choice, and are rough.", "All of one atom's couplings add up to: Fe1 +58.7, Fe2 +79.6 meV. In such a sum each counts as positive where it favours this order. The model fades them out between 7 and 14 Å, and each sum is of the faded ones, though the chief couplings are given whole. In the model, parallel spins lie 113 meV per spin above this order, with the structure held.", "Cooled in UppASD, the model ends in a spiral or canted state, 2.6 meV per spin below this order. That gain is 6.9% of the cooled state's energy. In that state the Fe2–Fe2 pairs at 2.76 Å that are opposed in this order have a mean cosine of −0.42, and the Fe1–Fe2 pairs at 4.69 Å that are parallel in this order have a mean cosine of −0.44.", "In a classical Monte Carlo (UppASD) the cooled state orders at 124 K, against 287 K in mean field. Since that state isn't the collinear order that was calculated, neither of its temperatures is given as a value. Couplings from small turns may not hold so far from the calculated order, so they suggest only that turning some spins would lower it.", "The response is on a k-mesh of 75 points, with a smearing of 0.05 eV.", "With the same couplings, quantum spins that all had one S would have mean-field and Curie–Weiss temperatures (S + 1)/S times as large as these classical ones. But the model's moments differ in size, and if the real spins do too, no such factor holds.", "For Cr, Mn, Fe and Ni, r²SCAN's couplings are usually too strong (judging by Alaei et al., arXiv:2504.15764). Classical spins order too low, which partly hides that in the temperature.", "The remaining notes are on the crystal's structure and ground state.", "The magnetic order is undecided, since the lowest states are too close to rank with confidence.", "Calculated moments can open a gap as narrow as this crystal's in one that is really a metal, as r²SCAN's do in TaSe₂, though a real gap may also be wider."]}, "run_times": {"this_property": ["r²SCAN single point (32 atoms, 36 k-points, spin-polarised, light settings): 8 s on 16 vCPUs (AMD EPYC).", "r²SCAN single point with exchange couplings (32 atoms, 75 k-points, spin-polarised): 17 min on 16 vCPUs (Intel Xeon).", "UppASD, classical Heisenberg Monte Carlo temperature scan with the model's ground state (8 spins and 708 couplings per cell, supercells of some thousands of spins): 5.9 min on 2 vCPUs (AMD EPYC).", "Together these used 4.7 vCPU-hours."]}}